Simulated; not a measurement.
{"formula": "Y6TeO12", "space_group": "R-3", "property": "point defect", "of": {"defect": "interstitial Y"}, "method": {"name": "DD-RSH-CAM supercell at one k-point, with the atoms held where r²SCAN left them after a search in PBEsol, and corrected for its size", "program": "VASP 6.6.1, with our DFT code for the band gap and the permittivities, and pydefect 0.10.1 for the correction", "known_error": "This sort of defect wasn't checked systematically, but donors' levels deeper than 0.1 eV were 0.4 eV from measured ones on average, and anion vacancies' 0.2 eV."}, "notes": ["Charges from +3 to +1 were calculated, in a supercell of 76 atoms whose images lie 9.8 Å apart. There, at one mean-value k-point, away from Γ, VASP relaxed eight defect structures with PBEsol, and then, with r²SCAN, the best at each charge that the defect held. A relaxation stops, often at its first step in the second functional, once it is predicted to gain under 4 meV more in the first or 8 meV in the second, and that gain is counted. One that runs out of steps may have up to 50 meV left. The size correction (after Kumagai and Oba) uses a static permittivity of 13.5 to 14.3 by axis.", "VASP then ran DD-RSH-CAM on three of the defect's structures and on the perfect cell, with the atoms held. Those are the states that were stable in r²SCAN or might become so, and the hybrid hasn't tested any other charge. The valence-band top is the perfect cell's highest level, moved by r²SCAN's step from its k-point to the true top, and the gap of 6.3 eV is DD-RSH-CAM's by our DFT code. These values leave out spin–orbit coupling, which hardly changes the ground state's gap. DD-RSH-CAM's share of exact exchange falls from 100% at short range to 26% at long range, which is the inverse of the crystal's electronic permittivity, and is half way between at 0.3 Å.", "Only its likeliest places were calculated, so a lower one may have been missed. Only the nearest neighbours are listed, so longer bonds may be left out.", "In our tests on nine oxides of Zn, Cd or main-group metals, DD-RSH-CAM's gap was always wider than the measured one, by 0.7 eV on average. So this gap may be too wide, and levels may lie nearer one edge or both than is given.", "The remaining notes are on the crystal's structure and ground state.", "The gap in r²SCAN is typically 20 to 30% too narrow, by our tests."], "caution": "Some of these results are doubtful; see the notes after them.", "structure": {"cell": {"a": 9.784, "c": 9.333}, "sites": [["Y", "18f", 0.0415, 0.2532, 0.6441], ["Te", "3a", 0, 0, 0], ["O", "18f", 0.0318, 0.2241, 0.4011], ["O", "18f", 0.0408, 0.185, 0.8888]], "relaxed_in": "r²SCAN", "starting_structure": "a calculated one from the Materials Project"}, "values": {"host_band_gap_eV": 6.27, "stable_charges": null, "transition_levels": [{"charges": "+3/+1", "above_valence_band_eV": 3.52, "below_conduction_band_eV": 2.75}, {"charges": "+1/0", "above_valence_band_eV": null, "below_conduction_band_eV": null}]}, "ground_state": {"method": "r²SCAN", "program": "our DFT code", "energy_above_hull_meV_per_atom": 0, "magnetic_order": "none"}, "notes_on_the_results": {"notes": ["The study in r²SCAN has these doubts. No charge more negative than +1 was calculated. The defect may rearrange again to take more carriers, so which of those are stable isn't known. The hybrid ran only on its structures, so a level beside a charge of 0 isn't settled here either.", "As the Fermi level rises through the gap, the defect's charge seems to go from +3 to +1, then 0. (+3/+1) lies 3.52 eV above the valence-band top and 2.75 eV below the conduction-band bottom. It takes more than one electron at once (negative U), and there the charge +2 lies 0.87 eV higher. (+1/0) isn't settled: at a charge of 0, its electron might trap itself in so polar a crystal, and no distortion that would trap it was calculated. It isn't known whether the defect can turn negative.", "Counting from the valence-band top, the study from r²SCAN's energies, in HSE06's gap of 4.7 eV, has (+3/+1) at 2.46 eV; (+1/0) not settled. That puts (+3/+1) 2.28 eV below HSE06's conduction-band bottom. Not all of that study's levels are settled.", "At a charge of +3, it has 6 O at 2.19 Å. At a charge of +1, it has 6 O at 2.27 to 2.31 Å and 1 Te at 2.70 Å."]}, "run_times": {"this_property": ["Our DFT code, r²SCAN DFPT permittivity and Born charges with their ground state (19 atoms, 54 k-points, further k-points of its own for the field's response): 3 s on one H100 GPU.", "Our DFT code, RPA@r²SCAN dielectric matrix at one q-point with its ground state (19 atoms, 4 k-points, 1,076 empty bands, 150 eV screening cutoff): 23 s on 16 vCPUs (AMD EPYC).", "Our DFT code, DD-RSH-CAM single point (19 atoms, 3×3×3 k-mesh): 29 s on 16 vCPUs (AMD EPYC).", "Our DFT code, DD-RSH-CAM's screened stand-in single point with band energies (19 atoms, 3×3×3 k-mesh, bands at 1 k-point): 32 s on 16 vCPUs (AMD EPYC).", "Our DFT code, r²SCAN single point (19 atoms, 54 k-points): 10 s on 4 vCPUs (AMD EPYC).", "Our DFT code, HSE06 single point with band energies (19 atoms, 3×3×3 k-mesh, bands at 1 k-point): 40 s on 16 vCPUs (AMD EPYC).", "Our DFT code, r²SCAN single point with band energies (19 atoms, 100 k-points, bands at 4 k-points): 16 s on 4 vCPUs (AMD EPYC).", "Our DFT code, r²SCAN DFPT Γ-point phonons, permittivity and Born charges with their ground state (19 atoms, 54 k-points, further k-points of its own for the field's response): 41 s on 16 vCPUs (AMD EPYC).", "pydefect, finite-size charge corrections, 14 runs: 2 to 5 s each on 4 vCPUs (AMD EPYC), summing to 43 s.", "Its runs, timed or not, include those on the perfect crystal, and the semilocal search for the defect's structures."]}}